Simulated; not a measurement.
{"formula": "YAg2Au4Al", "space_group": "R-3m", "property": "electric field gradients and quadrupole couplings", "method": {"name": "r²SCAN", "program": "dft", "known_error": "These runs use's own PAW data, which differ from the ground state's."}, "notes": ["The gradients are for atoms at rest. Vzz is the tensor's principal value of largest size. A coupling is the size of eQVzz/h, for the isotope's tabulated quadrupole moment Q (Stone, IAEA, INDC(NDS)-0833, 2021). A site's number counts its element's sites in the structure's order.", "Spin–orbit coupling is left out, which can move the gradients at and beside Au. In our tests it moved some heavy elements' by next to nothing, and Bi's in Bi₂Se₃ by over half."], "caution": "Some of these results are doubtful; see the notes after them.", "values": {"sites": {"Y": {"Vzz_1e21_V_per_m2": 0.76, "asymmetry": 0.0}, "Ag": {"Vzz_1e21_V_per_m2": 0.75, "asymmetry": 0.0}, "Au1": {"Vzz_1e21_V_per_m2": 6.62, "asymmetry": 0.0, "Vzz_axis": "along c (along its bonds to Ag and Y)", "isotope": "197Au", "quadrupole_coupling_size_MHz": 87.5, "highest_NQR_line_MHz": 43.7}, "Au2": {"Vzz_1e21_V_per_m2": -0.6, "asymmetry": 0.0, "Vzz_axis": "along c (towards a neighbouring Al)", "isotope": "197Au", "quadrupole_coupling_size_MHz": 7.9, "highest_NQR_line_MHz": 3.95}, "Al": {"Vzz_1e21_V_per_m2": -1.64, "asymmetry": 0.0, "isotope": "27Al", "quadrupole_coupling_size_MHz": 5.82, "highest_NQR_line_MHz": 1.75}}}, "structure": {"cell": {"a": 4.735, "c": 22.79}, "sites": [["Y", "3a", 0, 0, 0], ["Ag", "6c", 0, 0, 0.2564], ["Au", "6c", 0, 0, 0.1333], ["Au", "6c", 0, 0, 0.3872], ["Al", "3b", 0, 0, 0.5]], "relaxed_in": "r²SCAN", "starting_structure": "a calculated one from the Alexandria database"}, "ground_state": {"method": "r²SCAN", "program": "dft", "energy_above_hull_meV_per_atom": 93, "magnetic_order": "none"}, "notes_on_the_results": {"notes": ["At Au2, a coarser mesh of k-points changes the gradient by 21%.", "By Löwdin's projections in the DFT code, Au1's d orbitals hold 9.70 electrons, and dxy + dx²−y² − (dxz + dyz)/2 − dz² is 0.00, with z along the axis of Vzz; Au2's d orbitals hold 9.66 electrons, and dxy + dx²−y² − (dxz + dyz)/2 − dz² is +0.05, with z along the axis of Vzz. These counts move charge from anions to cations, so they compare only between sites with like neighbours, and to about 0.03 electron. A positive imbalance makes Vzz more positive, but uneven p orbitals, which aren't counted, often outweigh it.", "The gradient at Au1 and Au2 is less sure than the known error says. Those of linear gold(I) were 11 to 38% too small, and those of square-planar gold(III) up to 1.9 mm/s off, most of all where the measured one is near zero.", "At Y, Ag and Al, a coarser mesh of k-points may change the gradient by up to a quarter, or by 0.04 × 10²¹ V/m² where it is small."]}, "run_times": {"this_property": ["r²SCAN single point with electric field gradients (8 atoms, 2,916 k-points): 65 s on 4 vCPUs (Intel Xeon).", "r²SCAN single point with electric field gradients on a coarser k-mesh as a check (8 atoms, 1,372 k-points): 46 s on 4 vCPUs (Intel Xeon).", "r²SCAN single point (8 atoms, 784 k-points): 21 s on 4 vCPUs (AMD EPYC).", "Together these used 8.8 vCPU-minutes."]}}